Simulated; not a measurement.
{"formula": "Cu3(PO4)2·H2O", "space_group": "C2/c", "property": "a calculation that gave no result", "of": {"calculation": "magnetocrystalline anisotropy", "settings": {"functional": "r2SCAN", "self-consistent": false}}, "method": {"name": "magnetocrystalline anisotropy, for the crystal as relaxed in r²SCAN+U (U = 3 eV on Cu)", "program": "dft"}, "notes": ["The remaining notes are on the crystal's structure and ground state.", "In our tests on ten oxides and oxychlorides of divalent Cu, the gap in r²SCAN with a U missed measured ones by 0.4 eV on average, and was from 1.0 too narrow to 0.4 too wide.", "r²SCAN+U can choose the wrong magnetic order, or give one to a crystal that really has none."], "caution": "The crystal's structure or ground state is in some doubt; see the notes after the results.", "structure": {"cell": {"a": 17.84, "b": 6.198, "c": 12.113, "beta": 103.81}, "sites": [["Cu", "8f", 0.0885, 0.1864, 0.3586], ["Cu", "8f", 0.1133, 0.4136, 0.6775], ["Cu", "8f", 0.2663, 0.4046, 0.1005], ["H", "8f", 0.0309, -0.0087, 0.1369], ["H", "8f", 0.0481, 0.2307, 0.0965], ["P", "8f", 0.0674, 0.322, 0.9032], ["P", "8f", 0.2486, 0.106, 0.6451], ["O", "8f", 0.0187, 0.2624, 0.6235], ["O", "8f", 0.0229, 0.1488, 0.1489], ["O", "8f", 0.0815, 0.4917, 0.3236], ["O", "8f", 0.0964, 0.3827, 0.0273], ["O", "8f", 0.1102, 0.1211, 0.8718], ["O", "8f", 0.1648, 0.1649, 0.626], ["O", "8f", 0.2028, 0.2063, 0.3894], ["O", "8f", 0.2139, 0.4426, 0.2276], ["O", "8f", 0.2425, 0.4048, 0.9257]], "relaxed_in": "r²SCAN+U (U = 3 eV on Cu)", "starting_structure": "a measured one from the Crystallography Open Database"}, "ground_state": {"method": "r²SCAN+U", "program": "dft", "energy_above_hull_meV_per_atom": 0, "magnetic_order": "antiferromagnetic"}, "notes_on_the_results": {"notes": ["The anisotropy is not settled, since second variation couldn't be solved, and self-consistent runs alone aren't made for an order of so low a symmetry. The finest k-mesh has 8 points, with a smearing of 0.05 eV.", "The remaining notes are on the crystal's structure and ground state.", "In rougher runs, whose k-points may differ, another magnetic order lies only 2.9 meV per Cu above the one that is given, and has a gap in r²SCAN+U that is about 0.3 eV narrower."]}, "run_times": {"this_calculation": ["r²SCAN single point with force-theorem magnetic anisotropy, stopped by an error (128 atoms, 8 k-points, spin-polarised): 13 min on 16 vCPUs (Intel Xeon).", "r²SCAN single point (128 atoms, 8 k-points, spin-polarised): 2.6 min on 16 vCPUs (Intel Xeon).", "pymatgen, Ewald sums of magnetic dipoles: 2 s on 4 vCPUs (Intel Xeon).", "Together these used 4.2 vCPU-hours."]}}